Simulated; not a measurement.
{"formula": "YTaO4", "space_group": "I4_1/a", "property": "Seebeck coefficient against doping and temperature", "of": {"carriers": "electrons"}, "method": {"name": "Boltzmann equation at a constant relaxation time, on HSE06's bands with spin–orbit coupling, as our own script fitted them to its levels and r²SCAN's", "program": "The DFT code and BoltzTraP2 26.3.1", "known_error": "In our only tests with gaps over 1 eV in r²SCAN, on three oxides and TiCoSb, whose gaps reach 2.2 eV, it fell short of all 14 measured coefficients, typically by a third."}, "notes": ["BoltzTraP2 interpolated the bands from 231 k-points that symmetry leaves distinct, and misses further points near the edges by about 1 meV.", "Each mass is that of one parabolic band with as many electrons and the same conductivity or Seebeck coefficient.", "The values without an axis are for grains of all orientations side by side.", "While one sign of carrier conducts, the coefficient depends on how the relaxation time changes with energy, and not on its length. The second set of values has scattering in proportion to the density of states, which in doped crystals missed measurements by more, nearly always falling short, and sometimes had the wrong sign.", "Doping only moves the Fermi level in the static crystal's bands, which is crude at 10²¹ per cm³. Phonon drag and polarons are left out, and whether the crystal can be so doped or so heated isn't calculated.", "The remaining notes are on the crystal's structure and ground state.", "In a wide-gap oxide of Ti, V, Nb, Ta, Mo or W, the gap in r²SCAN is typically 0 to 15% below the measured edge of absorption, by our tests."], "caution": "Some of these results are doubtful; see the notes after them.", "structure": {"origin_choice": 2, "cell": {"a": 5.198, "c": 10.96}, "sites": [["Y", "4a", 0, 0.25, 0.125], ["Ta", "4b", 0, 0.25, 0.625], ["O", "16f", 0.1793, 0.0015, 0.7156]], "relaxed_in": "r²SCAN", "starting_structure": "a guess, made by putting other elements into another crystal's structure, and relaxing or resizing it with learned potentials"}, "values": {"net_doping_per_cm3": [1e+18, 1e+19, 1e+20, 1e+21], "seebeck_coefficient_microvolt_per_K": {"300 K": [-720, -522, -324, -130], "600 K": [-779, -580, -382, -184], "900 K": [-809, -611, -412, -214]}, "seebeck_coefficient_with_scattering_by_density_of_states_microvolt_per_K": {"300 K": [-720, -521, -324, -126], "600 K": [-764, -565, -366, -163], "900 K": [-786, -587, -388, -186]}, "seebeck_coefficient_by_axis_microvolt_per_K": {"a": {"300 K": [-721, -522, -324, -131], "600 K": [-779, -581, -382, -184], "900 K": [-809, -610, -412, -213]}, "c": {"300 K": [-713, -515, -316, -115], "600 K": [-769, -571, -373, -176], "900 K": [-825, -627, -429, -237]}}, "conductivity_over_relaxation_time_1e18_per_ohm_m_s": {"300 K": [0.011, 0.11, 1.1, 11], "600 K": [0.01, 0.1, 1.0, 10], "900 K": [0.0092, 0.092, 0.92, 8.8]}, "conductivity_over_relaxation_time_by_axis_1e18_per_ohm_m_s": {"a": {"300 K": [0.016, 0.16, 1.6, 16], "600 K": [0.015, 0.15, 1.5, 15], "900 K": [0.013, 0.13, 1.3, 13]}, "c": {"300 K": [0.0011, 0.011, 0.11, 1.0], "600 K": [0.00096, 0.0096, 0.096, 0.9], "900 K": [0.00085, 0.0085, 0.085, 0.81]}}, "fermi_level_above_the_conduction_band_bottom_eV": {"300 K": [-0.16, -0.1, -0.04, 0.04], "600 K": [-0.37, -0.25, -0.13, 0.01], "900 K": [-0.59, -0.41, -0.23, -0.03]}, "conductivity_mass_in_electron_masses": {"300 K": [2.6, 2.6, 2.6, 2.6], "600 K": [2.7, 2.7, 2.7, 2.8], "900 K": [3.1, 3.1, 3.1, 3.2]}, "seebeck_mass_in_electron_masses": {"300 K": [5.8, 5.8, 5.7, 5.0], "600 K": [4.6, 4.6, 4.5, 4.2], "900 K": [3.8, 3.8, 3.8, 3.6]}, "highest_power_factor_over_relaxation_time_1e10_W_per_m_K2_s": {"300 K": 19, "600 K": 34, "900 K": 40}, "doping_at_that_power_factor_per_cm3": {"300 K": 6e+20, "600 K": 1e+21, "900 K": 1e+21}, "seebeck_coefficient_at_that_power_factor_microvolt_per_K": {"300 K": -168, "600 K": -184, "900 K": -214}, "gap_of_these_bands_eV": 6.07}, "ground_state": {"method": "r²SCAN", "program": "dft", "energy_above_hull_meV_per_atom": 15, "magnetic_order": "none"}, "notes_on_the_results": {"notes": ["The bands are r²SCAN's, corrected by a fit to HSE06's own levels at 40 k-points. Near the edges the fit misses a point that is left out of it by about 1 meV, on average.", "The bands have a gap of 6.07 eV, against a gap of 4.95 eV in r²SCAN with spin–orbit coupling.", "Within 0.3 eV of their bottom, the conduction bands have minima at a point near k = (0.42, 0.54, 0) (one valley) and at the zone-boundary point k = (0, 0, 1) (one valley, 0.30 eV higher). Here k is in the reciprocal axes of the conventional cell. Valleys with a barrier of under 15 meV between them count as one.", "The highest power factor is sought among the dopings of 10¹⁷ to 10²¹ per cm³ that give the coefficient the carriers' own sign, and leave the Fermi level within 0.5 eV of the gap. At 600 and 900 K it is still rising at one of those limits.", "The remaining notes are on the crystal's structure and ground state.", "The crystal lies 15 meV per atom above another structure of this formula, a measured one (COD 1535553) in space group P2/c."]}, "run_times": {"this_property": ["r²SCAN+SOC single point with band energies, 5 runs (12 atoms, 75 k-points): from 7 s (bands at 8 k-points) to 23 s (bands at 102 k-points) on 16 vCPUs (AMD EPYC), summing to 72 s.", "Gaussian-process model of a hybrid's correction to the bands, 3 runs: 2 s each on 4 vCPUs (AMD EPYC), summing to 6 s.", "HSE06+SOC single point with band energies, 2 runs (12 atoms, 32 k-points, light settings): 64 s (bands at 18 k-points) and 65 s (bands at 14 k-points) on 16 vCPUs (AMD EPYC).", "BoltzTraP2, band interpolation and Boltzmann transport (12 atoms, 11 bands, 231 irreducible k-points): 9 s on 4 vCPUs (AMD EPYC).", "BoltzTraP2, band interpolation and search for valleys (12 atoms, 11 bands, 231 irreducible k-points): 4 s on 4 vCPUs (AMD EPYC).", "Together these used 55 vCPU-minutes."]}}